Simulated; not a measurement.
{"formula": "Cs2KSnF8", "space_group": "P2/m", "property": "Bader charges", "method": {"name": "r²SCAN, with Bader's analysis of the density", "program": "our DFT code", "known_error": "In our tests on over 100 crystals, our DFT code's and VASP's mean charges of an element differed by 0.01 e in the median, and by about 0.3 e at most, in perchlorates, where our DFT code's match a calculation with all the electrons."}, "notes": ["Sites are numbered by element in the order of the structure's list, and are given only where an element's atoms differ by 0.05 e or more.", "A Bader charge is not an oxidation state: in a salt it's usually smaller, and in an alloy it also counts how the atoms share the space.", "Our own script averages the atoms' charges, and gives any maximum of the density on a bond between two like atoms of a non-metal or metalloid to those atoms.", "The values leave out spin–orbit coupling.", "The remaining notes are on the crystal's structure and ground state.", "Where the moments lie on non-metals, the gap in r²SCAN can be far narrower than a hybrid functional's.", "r²SCAN can choose the wrong magnetic order, or give one to a crystal that really has none."], "caution": "The crystal's structure or ground state is in some doubt; see the notes after the results.", "values": {"mean_charges_e": {"Cs": 0.94, "K": 0.92, "Sn": 2.83, "F": -0.7}, "charges_of_unlike_sites_e": {"F1": -0.47, "F2": -0.77, "F3": -0.79}, "mean_basin_volumes_Å3": {"Cs": 35.3, "K": 21.0, "Sn": 9.4, "F": 17.1}}, "structure": {"cell": {"a": 5.127, "b": 8.109, "c": 6.147, "beta": 96.09}, "sites": [["Cs", "2i", 0, 0.2595, 0], ["K", "1g", 0.5, 0, 0.5], ["Sn", "1h", 0.5, 0.5, 0.5], ["F", "2m", -0.009, 0, 0.3403], ["F", "2n", 0.1505, 0.5, 0.3354], ["F", "4o", 0.4154, 0.3198, 0.7016]], "relaxed_in": "r²SCAN", "starting_structure": "a calculated one from the Alexandria database"}, "ground_state": {"method": "r²SCAN", "program": "our DFT code", "energy_above_hull_meV_per_atom": 74, "magnetic_order": "ferromagnetic", "kind_of_order_is_decided_in_this_method": false}, "notes_on_the_results": {"notes": ["The basins leave out 6% of the cell, where the density is under 0.001 electrons per bohr³.", "The remaining notes are on the crystal's structure and ground state.", "The magnetic order is undecided, since the lowest states are too close to rank with confidence.", "The gap depends on the order: in r²SCAN and on the same k-points, another state, with opposed spins and no net moment, has a gap that is 0.06 eV wider."]}, "run_times": {"this_property": ["Our DFT code, r²SCAN single point with Bader charges (12 atoms, 180 k-points, spin-polarised): 27 s on 16 vCPUs (Intel Xeon)."]}}